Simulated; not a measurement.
{"formula": "Mn(SeO3)2", "space_group": "P2_1/c", "property": "shifts of the vibrations at Γ with pressure", "method": {"name": "harmonic modes at Γ, from force constants by displacements in r²SCAN+U, in cells with 2% less and more volume, with the shape and atoms relaxed, in the same magnetic order", "program": "The DFT code, with our own scripts for the modes and their slopes", "known_error": "We haven't tested a magnet's slopes against measurement, but in 14 insulators without moments, half of 62 measured slopes, all under 10 cm⁻¹ per GPa, were met within 0.4."}, "notes": ["A Grüneisen parameter is −d ln ν/d ln V, and a slope is that times the frequency over the bulk modulus, both at zero pressure and 0 K.", "In our tests, two codes' Grüneisen parameters differed by up to 0.15 for lines above 170 cm⁻¹, and mostly by up to 0.4 for those from 90 to 150, and none under 90 was compared. For a line near 90 cm⁻¹ that pressure softens fast, they were −5.9 and −4.4.", "Polar modes are taken at their transverse frequencies.", "The cell's angles change too, so the axes' changes needn't add up to the volume's.", "The remaining notes are on the crystal's structure and ground state.", "In our tests on oxides, the gap in r²SCAN with a U missed measured ones by 0.5 eV on average, and was about as often too wide as too narrow.", "r²SCAN+U can choose the wrong magnetic order, or give one to a crystal that really has none."], "structure": {"cell": {"a": 5.074, "b": 6.812, "c": 8.817, "beta": 124.28}, "sites": [["Mn", "2a", 0, 0, 0], ["Se", "4e", 0.3126, 0.1733, 0.7989], ["O", "4e", 0.1946, 0.0863, 0.2451], ["O", "4e", 0.2866, 0.7172, 0.5862], ["O", "4e", 0.2922, 0.1603, 0.9881]], "relaxed_in": "r²SCAN+U (U = 1.7 eV on Mn)", "starting_structure": "a calculated one from the Materials Project"}, "values": {"highest_mode_slope_cm-1_per_GPa": 0.2, "highest_mode_gruneisen_parameter": 0.01, "least_gruneisen_parameter_of_modes_from_50_cm-1": -0.3, "modes": [{"frequency_cm-1": 78, "symmetry": "Ag", "allowed_in": "Raman", "gruneisen_parameter": 1.3, "slope_cm-1_per_GPa": 2.8, "kinetic_energy_and_motion": "Se 61%, O 39%"}, {"frequency_cm-1": 95, "symmetry": "Au", "allowed_in": "infrared", "gruneisen_parameter": 0.5, "slope_cm-1_per_GPa": 1.2, "kinetic_energy_and_motion": "Se 53%, O 28%, Mn 18%"}, {"frequency_cm-1": 129, "symmetry": "Bg", "allowed_in": "Raman", "gruneisen_parameter": 1.5, "slope_cm-1_per_GPa": 5.3, "kinetic_energy_and_motion": "Se 63%, O 37%"}, {"frequency_cm-1": 133, "symmetry": "Ag", "allowed_in": "Raman", "gruneisen_parameter": 1.1, "slope_cm-1_per_GPa": 3.9, "kinetic_energy_and_motion": "Se 72%, O 28%"}, {"frequency_cm-1": 137, "symmetry": "Au", "allowed_in": "infrared", "gruneisen_parameter": 1.0, "slope_cm-1_per_GPa": 3.6, "kinetic_energy_and_motion": "Se 70%, O 22%"}, {"frequency_cm-1": 144, "symmetry": "Bu", "allowed_in": "infrared", "gruneisen_parameter": 0.4, "slope_cm-1_per_GPa": 1.7, "kinetic_energy_and_motion": "Se 72%, O 24%"}, {"frequency_cm-1": 160, "symmetry": "Bg", "allowed_in": "Raman", "gruneisen_parameter": 0.4, "slope_cm-1_per_GPa": 1.7, "kinetic_energy_and_motion": "Se 65%, O 35%"}, {"frequency_cm-1": 163, "symmetry": "Bg", "allowed_in": "Raman", "gruneisen_parameter": 1.0, "slope_cm-1_per_GPa": 4.3, "kinetic_energy_and_motion": "Se 69%, O 31%"}, {"frequency_cm-1": 166, "symmetry": "Bu", "allowed_in": "infrared", "gruneisen_parameter": -0.3, "slope_cm-1_per_GPa": -1.2, "kinetic_energy_and_motion": "O 58%, Mn 32%"}, {"frequency_cm-1": 176, "symmetry": "Ag", "allowed_in": "Raman", "gruneisen_parameter": 1.05, "slope_cm-1_per_GPa": 5.1, "kinetic_energy_and_motion": "Se 51%, O 49%"}, {"frequency_cm-1": 209, "symmetry": "Au", "allowed_in": "infrared", "gruneisen_parameter": 0.59, "slope_cm-1_per_GPa": 3.4, "kinetic_energy_and_motion": "O 67%, Se 25%"}, {"frequency_cm-1": 212, "symmetry": "Ag", "allowed_in": "Raman", "gruneisen_parameter": 0.49, "slope_cm-1_per_GPa": 2.9, "kinetic_energy_and_motion": "O 59%, Se 41%"}, {"frequency_cm-1": 217, "symmetry": "Bg", "allowed_in": "Raman", "gruneisen_parameter": 1.16, "slope_cm-1_per_GPa": 6.9, "kinetic_energy_and_motion": "O 75%, Se 25%"}, {"frequency_cm-1": 234, "symmetry": "Bu", "allowed_in": "infrared", "gruneisen_parameter": 0.68, "slope_cm-1_per_GPa": 4.4, "kinetic_energy_and_motion": "O 71%, Se 24%"}, {"frequency_cm-1": 237, "symmetry": "Bu", "allowed_in": "infrared", "gruneisen_parameter": 0.64, "slope_cm-1_per_GPa": 4.2, "kinetic_energy_and_motion": "O 95%"}, {"frequency_cm-1": 243, "symmetry": "Au", "allowed_in": "infrared", "gruneisen_parameter": 0.43, "slope_cm-1_per_GPa": 2.9, "kinetic_energy_and_motion": "O 64%, Mn 25%"}, {"frequency_cm-1": 256, "symmetry": "Bg", "allowed_in": "Raman", "gruneisen_parameter": 0.77, "slope_cm-1_per_GPa": 5.4, "kinetic_energy_and_motion": "O 91%"}, {"frequency_cm-1": 258, "symmetry": "Au", "allowed_in": "infrared", "gruneisen_parameter": 0.25, "slope_cm-1_per_GPa": 1.8, "kinetic_energy_and_motion": "O 67%, Se 18%, Mn 15%"}, {"frequency_cm-1": 280, "symmetry": "Au", "allowed_in": "infrared", "gruneisen_parameter": 0.4, "slope_cm-1_per_GPa": 3.1, "kinetic_energy_and_motion": "O 59%, Mn 37%"}, {"frequency_cm-1": 298, "symmetry": "Ag", "allowed_in": "Raman", "gruneisen_parameter": 0.62, "slope_cm-1_per_GPa": 5.1, "kinetic_energy_and_motion": "O 94%"}, {"frequency_cm-1": 330, "symmetry": "Au", "allowed_in": "infrared", "gruneisen_parameter": 0.43, "slope_cm-1_per_GPa": 3.9, "kinetic_energy_and_motion": "Mn 51%, O 43%"}, {"frequency_cm-1": 335, "symmetry": "Bu", "allowed_in": "infrared", "gruneisen_parameter": 0.17, "slope_cm-1_per_GPa": 1.5, "kinetic_energy_and_motion": "Mn 60%, Se 21%, O 19%"}, {"frequency_cm-1": 336, "symmetry": "Ag", "allowed_in": "Raman", "gruneisen_parameter": 0.39, "slope_cm-1_per_GPa": 3.6, "kinetic_energy_and_motion": "O 93%"}, {"frequency_cm-1": 341, "symmetry": "Bu", "allowed_in": "infrared", "gruneisen_parameter": 0.35, "slope_cm-1_per_GPa": 3.3, "kinetic_energy_and_motion": "O 62%, Mn 33%"}, {"frequency_cm-1": 365, "symmetry": "Bu", "allowed_in": "infrared", "gruneisen_parameter": 0.51, "slope_cm-1_per_GPa": 5.1, "kinetic_energy_and_motion": "Mn 57%, O 36%"}, {"frequency_cm-1": 367, "symmetry": "Bg", "allowed_in": "Raman", "gruneisen_parameter": 0.42, "slope_cm-1_per_GPa": 4.2, "kinetic_energy_and_motion": "O 97%"}, {"frequency_cm-1": 378, "symmetry": "Au", "allowed_in": "infrared", "gruneisen_parameter": 0.26, "slope_cm-1_per_GPa": 2.7, "kinetic_energy_and_motion": "O 48%, Mn 45%"}, {"frequency_cm-1": 458, "symmetry": "Ag", "allowed_in": "Raman", "gruneisen_parameter": 0.77, "slope_cm-1_per_GPa": 9.8, "kinetic_energy_and_motion": "O 95%"}, {"frequency_cm-1": 464, "symmetry": "Bg", "allowed_in": "Raman", "gruneisen_parameter": 0.71, "slope_cm-1_per_GPa": 9.1, "kinetic_energy_and_motion": "O 86%"}, {"frequency_cm-1": 468, "symmetry": "Ag", "allowed_in": "Raman", "gruneisen_parameter": 0.47, "slope_cm-1_per_GPa": 6.1, "kinetic_energy_and_motion": "O 91%"}, {"frequency_cm-1": 483, "symmetry": "Bg", "allowed_in": "Raman", "gruneisen_parameter": 0.65, "slope_cm-1_per_GPa": 8.6, "kinetic_energy_and_motion": "O 96%"}, {"frequency_cm-1": 508, "symmetry": "Au", "allowed_in": "infrared", "gruneisen_parameter": 0.6, "slope_cm-1_per_GPa": 8.4, "kinetic_energy_and_motion": "O 78%, Mn 20%"}, {"frequency_cm-1": 513, "symmetry": "Bu", "allowed_in": "infrared", "gruneisen_parameter": 0.71, "slope_cm-1_per_GPa": 10.0, "kinetic_energy_and_motion": "O 71%, Mn 27%"}, {"frequency_cm-1": 520, "symmetry": "Bu", "allowed_in": "infrared", "gruneisen_parameter": 0.53, "slope_cm-1_per_GPa": 7.5, "kinetic_energy_and_motion": "O 75%, Mn 20%"}, {"frequency_cm-1": 533, "symmetry": "Au", "allowed_in": "infrared", "gruneisen_parameter": 0.67, "slope_cm-1_per_GPa": 9.9, "kinetic_energy_and_motion": "O 71%, Mn 27%"}, {"frequency_cm-1": 547, "symmetry": "Ag", "allowed_in": "Raman", "gruneisen_parameter": 0.53, "slope_cm-1_per_GPa": 8.0, "kinetic_energy_and_motion": "O 83%, Se 17%"}, {"frequency_cm-1": 560, "symmetry": "Bg", "allowed_in": "Raman", "gruneisen_parameter": 0.5, "slope_cm-1_per_GPa": 7.7, "kinetic_energy_and_motion": "O 87%"}, {"frequency_cm-1": 598, "symmetry": "Au", "allowed_in": "infrared", "gruneisen_parameter": 0.48, "slope_cm-1_per_GPa": 7.9, "kinetic_energy_and_motion": "O 68%, Mn 18%"}, {"frequency_cm-1": 599, "symmetry": "Bu", "allowed_in": "infrared", "gruneisen_parameter": 0.27, "slope_cm-1_per_GPa": 4.5, "kinetic_energy_and_motion": "O 76%; stretches Se–O"}, {"frequency_cm-1": 624, "symmetry": "Au", "allowed_in": "infrared", "gruneisen_parameter": 0.26, "slope_cm-1_per_GPa": 4.5, "kinetic_energy_and_motion": "O 80%, Se 16%; stretches Se–O"}, {"frequency_cm-1": 627, "symmetry": "Bu", "allowed_in": "infrared", "gruneisen_parameter": 0.4, "slope_cm-1_per_GPa": 6.9, "kinetic_energy_and_motion": "O 77%; stretches Se–O"}, {"frequency_cm-1": 659, "symmetry": "Au", "allowed_in": "infrared", "gruneisen_parameter": 0.39, "slope_cm-1_per_GPa": 7.1, "kinetic_energy_and_motion": "O 83%; stretches Se–O"}, {"frequency_cm-1": 659, "symmetry": "Bu", "allowed_in": "infrared", "gruneisen_parameter": 0.35, "slope_cm-1_per_GPa": 6.3, "kinetic_energy_and_motion": "O 84%; stretches Se–O"}, {"frequency_cm-1": 681, "symmetry": "Ag", "allowed_in": "Raman", "gruneisen_parameter": 0.07, "slope_cm-1_per_GPa": 1.3, "kinetic_energy_and_motion": "O 89%; stretches Se–O"}, {"frequency_cm-1": 685, "symmetry": "Bg", "allowed_in": "Raman", "gruneisen_parameter": 0.1, "slope_cm-1_per_GPa": 1.9, "kinetic_energy_and_motion": "O 87%; stretches Se–O"}, {"frequency_cm-1": 700, "symmetry": "Ag", "allowed_in": "Raman", "gruneisen_parameter": 0.21, "slope_cm-1_per_GPa": 4.0, "kinetic_energy_and_motion": "O 88%; stretches Se–O"}, {"frequency_cm-1": 783, "symmetry": "Bg", "allowed_in": "Raman", "gruneisen_parameter": 0.08, "slope_cm-1_per_GPa": 1.7, "kinetic_energy_and_motion": "O 87%; stretches Se–O"}, {"frequency_cm-1": 818, "symmetry": "Bu", "allowed_in": "infrared", "gruneisen_parameter": -0.03, "slope_cm-1_per_GPa": -0.8, "kinetic_energy_and_motion": "O 91%; stretches Se–O"}, {"frequency_cm-1": 824, "symmetry": "Au", "allowed_in": "infrared", "gruneisen_parameter": 0.0, "slope_cm-1_per_GPa": 0.0, "kinetic_energy_and_motion": "O 91%; stretches Se–O"}, {"frequency_cm-1": 827, "symmetry": "Ag", "allowed_in": "Raman", "gruneisen_parameter": -0.05, "slope_cm-1_per_GPa": -1.1, "kinetic_energy_and_motion": "O 93%; stretches Se–O"}, {"frequency_cm-1": 828, "symmetry": "Bg", "allowed_in": "Raman", "gruneisen_parameter": 0.01, "slope_cm-1_per_GPa": 0.2, "kinetic_energy_and_motion": "O 92%; stretches Se–O"}], "bulk_modulus_GPa": 36, "percent_change_of_axes_for_1_percent_of_volume": {"a": 0.08, "b": 0.72, "c": 0.2}}, "ground_state": {"method": "r²SCAN+U", "program": "dft", "energy_above_hull_meV_per_atom": 0, "magnetic_order": "ferromagnetic"}, "notes_on_the_results": {"notes": ["A separate calculation of its harmonic spectrum, by frozen waves, found no imaginary mode at its own wavevectors."]}, "run_times": {"this_property": ["r²SCAN+U relaxation in a fixed cell, 9 runs (18 atoms, 160 k-points, spin-polarised): from 26 s (2 steps) to 50 s (6 steps) on 16 vCPUs (AMD EPYC), summing to 5.8 min.", "r²SCAN+U finite-difference Γ-point phonons with their ground state, 3 runs (18 atoms, 60 k-points, spin-polarised): 4.6 to 4.7 min each on 16 vCPUs (AMD EPYC), summing to 14 min.", "Together these used 5.3 vCPU-hours."]}}